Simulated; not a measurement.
{"formula": "Mg4MnTe4Se", "space_group": "I-4", "property": "surface energy and band edges", "of": {"face": "(2 1 0)", "termination": "Mg, with Mg2MnTe4Se at 0.10 Å beneath it as cut"}, "method": {"name": "r²SCAN+rVV10 on a slab, with HSE06 for the band edges that are marked so", "program": "dft", "known_error": "Magnets with a gap are untested, and on ten faces of other crystals ionisation energies were on average 0.8 eV too low in r²SCAN and 0.4 eV off in HSE06, and up to 1.7 and 1.1 too low."}, "notes": ["The slab was started in the crystal's magnetic order, and no other was tried at the face.", "The band edges are the crystal's own, and leave out the face's states in the gap.", "The moments are sizes, for each element's outermost atoms, however deep those lie. Each is within a sphere whose radius is about 0.4 of its atom's shortest bond, so a change in that bond at the face changes the value by that alone.", "The cut breaks 4.3 Mg–Te (2.78 to 2.79 Å), 1.4 Mg–Se (2.58 Å) and 1.4 Mn–Te (2.73 Å) bonds per nm², for the two new faces together.", "The slab's atoms weren't shaken in DFT, so any distortion that orders the orbitals at the face may have been missed. In our tests with a U on six faces whose ions have a choice of orbitals, shaking lowered two surface energies, by 12 and 23%.", "The slab is bare and stoichiometric. A learned potential (PET-OMat) chose its cut and starting positions, from which r²SCAN+rVV10 relaxed it, with its middle held. A reconstruction may have been missed.", "The remaining notes are on the crystal's structure and ground state.", "Without a U, the gap in r²SCAN+rVV10 of a compound with moments on an open d shell can be several times too narrow.", "With spin–orbit coupling a gap in r²SCAN+rVV10 is usually too narrow, so it needn't be nearer the real one than the gap without.", "r²SCAN+rVV10 can choose the wrong magnetic order, or give one to a crystal that really has none."], "caution": "The crystal's structure or ground state is in some doubt; see the notes after the results.", "values": {"surface_energy_J_per_m2": 0.5, "ionisation_energy_eV": 5.97, "electron_affinity_eV": 3.34, "ionisation_energy_hse06_eV": 6.3, "electron_affinity_hse06_eV": 3.1, "gap_at_face_eV": 2.36, "filled_surface_states_above_valence_top_eV": 0.17, "empty_surface_states_below_conduction_bottom_eV": 0.1, "tensile_surface_stress_averaged_over_directions_N_per_m": 0.2, "outer_atoms_move_out_from_slab_middle_A": {"Mg": -0.54}, "moment_within_spheres_of_topmost_atoms_μB": {"Mn": 4.41}, "their_moment_within_spheres_in_the_crystal_μB": {"Mn": 4.4}}, "structure": {"cell": {"a": 9.968, "c": 6.315}, "sites": [["Mg", "8g", 0.0946, 0.3089, 0.4828], ["Mn", "2a", 0, 0, 0], ["Te", "8g", 0.0989, 0.7985, 0.7536], ["Se", "2c", 0, 0.5, 0.25]], "relaxed_in": "r²SCAN+rVV10", "starting_structure": "a calculated one, made by putting other elements into a structure from the Materials Project or the Crystallography Open Database and relaxing it with the learned potential PET-OMat", "slab": {"atoms": 100, "thickness_A": 22.3, "surface_cell": {"a": 6.31, "b": 22.29, "gamma": 90.0}}}, "ground_state": {"method": "r²SCAN+rVV10", "program": "dft", "energy_above_hull_meV_per_atom": 21, "magnetic_order": "antiferromagnetic"}, "notes_on_the_results": {"notes": ["The values leave out spin–orbit coupling, which takes the crystal's gap from 2.63 to 2.44 eV, and can move both band edges.", "The remaining notes are on the crystal's structure and ground state.", "The ground state's band edges weren't searched for again with spin–orbit coupling, so its gap with that may be too wide."]}, "run_times": {"this_property": ["The learned potential PET-OMat, first guess at the structure, which DFT may not use (20 atoms): 7 s on 4 vCPUs (AMD EPYC).", "The learned potential PET-OMat, screening and relaxations of candidate slabs, 6 runs: from 11 s (at most 96 atoms) to 4.2 min (at most 96 atoms, 11 faces) on 16 vCPUs, summing to 13 min.", "r²SCAN+rVV10 relaxation in a fixed cell, 9 runs (spin-polarised, cell with vacuum): from 96 s (40 atoms, 6 k-points, 5 steps) to 9.1 min (120 atoms, 4 k-points, 5 steps) on 16 vCPUs (AMD EPYC), summing to 32 min.", "r²SCAN+rVV10 relaxation in a fixed cell (160 atoms, 2 k-points, spin-polarised, cell with vacuum, 4 steps): 3.6 min on 32 vCPUs (Intel Xeon).", "r²SCAN+rVV10 single point, 32 runs (spin-polarised): from 17 s (20 atoms, 32 k-points) to 12 min (60 atoms, 30 k-points, cell with vacuum) on 16 vCPUs (AMD EPYC), summing to 1.7 h.", "r²SCAN+rVV10 single point (120 atoms, 20 k-points, spin-polarised, cell with vacuum): 27 min on 32 vCPUs (Intel Xeon).", "r²SCAN+rVV10 single point with band energies, 4 runs (spin-polarised, cell with vacuum): from 4.3 min (60 atoms, 8 k-points, bands at 17 k-points) to 15 min (120 atoms, 4 k-points, bands at 14 k-points) on 16 vCPUs, summing to 37 min.", "r²SCAN+rVV10 single point with band energies (20 atoms, 16 k-points, bands at 1 k-point, spin-polarised): 31 s on 4 vCPUs (AMD EPYC).", "r²SCAN+rVV10 single point with band energies (160 atoms, 4 k-points, bands at 10 k-points, spin-polarised, cell with vacuum): 15 min on 32 vCPUs (Intel Xeon).", "HSE06 single point with band energies (20 atoms, 16 k-points, bands at 1 k-point, spin-polarised): 68 s on 32 vCPUs (AMD EPYC).", "HSE06 single point, 5 runs (spin-polarised, cell with vacuum): from 1.9 min (40 atoms, 2 k-points) to 7.8 min (40 atoms, 6 k-points) on 16 vCPUs (AMD EPYC), summing to 25 min.", "Together these used 80 vCPU-hours.", "These runs were for 7 cuts of its faces together."]}}